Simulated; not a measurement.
{"formula": "MoNiGa", "space_group": "Imma", "property": "relaxed structure and formation energy", "method": {"name": "r²SCAN", "program": "dft", "known_error": "On alloys and other crystals with few anions or none in our tests, it missed measured formation enthalpies by 0.05 eV per atom and volumes by 1.5% on average. Its competing phases and elements may have used any of our builds. Put on one zero, their energies agreed within 0.13 meV per atom in nine of ten, but about one magnetic run in fifty ended in another state."}, "notes": ["A learned potential took the relaxation's first steps, and DFT finished it. No distortion of lower symmetry was looked for, except any that an order of spins or orbitals brings, so the crystal may be unstable against one.", "The hull is built from a list of measured and predicted phases of these elements, in the same method. Most of those were relaxed by a learned potential and then loosely by DFT, which in a few left the potential's cell as it was.", "In our tests the cohesive energies of 22 transition metals missed by 0.4 eV per atom on average, and a compound carries its elements' errors in proportion.", "The states at the Fermi level are averaged over about 0.1 eV.", "The formation energy is relative to bcc Mo, ferromagnetic fcc Ni and α-Ga.", "Our list of phases has no other structure of this formula, so none was compared."], "values": {"formation_energy_eV_per_atom": -0.245, "energy_above_hull_meV_per_atom": 45, "cohesive_energy_eV_per_atom": 4.62, "band_gap_eV": 0.0, "states_at_fermi_level_per_eV_per_atom": 0.55, "unenhanced_sommerfeld_coefficient_mJ_per_K2_per_mol_of_atoms": 1.29, "density_g_per_cm3": 9.59, "volume_Å3_per_atom": 12.94, "magnetic_order": "none", "dimensions_of_bonding": 3, "is_polar": false, "nearest_neighbours_Å": {"Ni–Ni": 2.38, "Ni–Ga": 2.39, "Mo–Ga": 2.77}, "neighbours": {"Mo": "6 Ga (2 at 2.77 and 4 at 2.81 Å), 6 Ni (2 at 2.79 and 4 at 2.84 Å) and 4 Mo (2 at 2.89 and 2 at 2.98 Å)", "Ni": "2 Ni at 2.38 Å, 4 Ga at 2.39 Å and 6 Mo (2 at 2.79 and 4 at 2.84 Å) [icosahedron]", "Ga": "4 Ni at 2.39 Å, 2 Ga at 2.44 Å and 6 Mo (2 at 2.77 and 4 at 2.81 Å) [icosahedron]"}, "lowest_mixture_of_other_formulas": [{"formula": "Mo3Ga", "space_group": "Pm-3n", "share_of_atoms": 0.444, "formation_energy_eV_per_atom": -0.187, "structure_is_from": "the Materials Project"}, {"formula": "Ni13Ga9", "space_group": "C2/m", "share_of_atoms": 0.407, "formation_energy_eV_per_atom": -0.376, "structure_is_from": "the Materials Project"}, {"formula": "Ni5Ga3", "space_group": "Cmmm", "share_of_atoms": 0.148, "formation_energy_eV_per_atom": -0.359, "structure_is_from": "the Materials Project"}], "energy_above_that_mixture_meV_per_atom": 45}, "structure": {"cell": {"a": 4.757, "b": 4.885, "c": 6.685}, "sites": [["Mo", "4e", 0, 0.25, 0.6276], ["Ni", "4c", 0.25, 0.25, 0.25], ["Ga", "4a", 0, 0, 0]], "relaxed_in": "r²SCAN", "before_relaxation": {"source": "a calculated one from the Alexandria database", "space_group": "Imma", "cell": {"a": 4.801, "b": 4.935, "c": 6.746}, "sites": [["Mo", "4e", 0, 0.25, 0.6282], ["Ni", "4c", 0.25, 0.25, 0.25], ["Ga", "4a", 0, 0, 0]]}}, "notes_on_the_results": {"notes": ["No lower state came from starting with parallel or opposed spins."]}, "run_times": {"relaxation_and_ground_state": ["The learned potential PET-OMat, first guess at the structure, which DFT may not use (6 atoms): 10 s on 4 vCPUs (AMD EPYC).", "r²SCAN single point, 11 runs: from 7 s (6 atoms, 432 k-points, light settings) to 24 s (12 atoms, 200 k-points, spin-polarised, light settings) on 4 vCPUs (AMD EPYC), summing to 2.6 min.", "r²SCAN single point, 2 runs (12 atoms, spin-polarised, light settings): 15 s (216 k-points) and 21 s (256 k-points) on 16 vCPUs (AMD EPYC).", "r²SCAN relaxation (6 atoms, 8×8×8 k-mesh, 6 steps): 15 s on 4 vCPUs (AMD EPYC).", "r²SCAN single point with band energies (6 atoms, 8×8×8 k-mesh, bands at 433 k-points): 8 s on 16 vCPUs (AMD EPYC).", "Together these used 24 vCPU-minutes."]}}